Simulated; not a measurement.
{"series": "Ions by the loss of X from Te(OMe)X, in the gas", "what_changes": "the ligand X", "about": "These values are gathered from the members' own records, and the series may have further members that aren't given here. A pair of members is compared in the methods that have both. The methods disagree on it if two put it in opposite orders, each by more than any stated margin, and it's otherwise too close to tell if one is within that margin. Signs are counted likewise. A percentage is null where the mean size is within the margin. Agreement between methods doesn't show that they're right.", "quantities": [{"quantity": "the threshold at 0 K of dissociative attachment, with the electron on what is lost, in eV", "methods_and_checks": ["A threshold is the least energy that an electron has to bring for the parts at rest, with no barrier or resonance calculated, and a negative one means that the step gives out energy. Single points in PySCF, in a triple-zeta basis with diffuse functions (quadruple zeta for CCSD(T)), on ωB97X-D3(BJ) structures, with a shared spin–orbit shift and, unless the value is vertical, zero-point energy. A member may never have been made. Each ion has the lowest form that any start reached. Other isomers weren't searched for, and may lie lower. Thresholds of attachment aren't checked against measurements."], "members": [{"member": "e⁻ + TeH(OMe) → Te(OMe) + H⁻ (X = H)", "ωB97M-V": 1.83, "PBE0-D3(BJ)": 1.96, "r²SCAN-D4": 1.87, "B2GP-PLYP-D3(BJ)": 2.01, "CCSD(T)": 1.9}, {"member": "e⁻ + TeCl(OMe) → Te(OMe) + Cl⁻ (X = Cl)", "ωB97M-V": -0.86, "PBE0-D3(BJ)": -0.76, "r²SCAN-D4": -0.81, "B2GP-PLYP-D3(BJ)": -0.84, "CCSD(T)": -0.8}, {"member": "e⁻ + Te(OH)(OMe) → Te(OMe) + OH⁻ (X = OH, hydroxo)", "ωB97M-V": 1.12, "PBE0-D3(BJ)": 1.19, "r²SCAN-D4": 1.15, "B2GP-PLYP-D3(BJ)": 1.07, "CCSD(T)": 1.13}, {"member": "e⁻ + Te(OMe)2 → Te(OMe) + OCH3⁻ (X = OMe, methoxo)", "ωB97M-V": 0.83, "PBE0-D3(BJ)": 0.82, "r²SCAN-D4": 0.78, "B2GP-PLYP-D3(BJ)": 0.86, "CCSD(T)": 0.91}], "agreement": {"margin": 0.05, "all methods": {"on_each_member's_sign": {"agree": 4, "disagree": 0}, "on_each_pair's_order": {"agree": 6, "disagree": 0}}, "PBE0-D3(BJ) against ωB97M-V": {"on_each_member's_sign": {"agree": 4, "disagree": 0}, "on_each_pair's_order": {"agree": 6, "disagree": 0}, "mean_difference": 0.0725, "mean_absolute_difference_as_percent_of_the_mean_size": 6.7, "mean_absolute_difference_in_changes_between_members_as_percent_of_their_mean_size": 5.4}, "r²SCAN-D4 against ωB97M-V": {"on_each_member's_sign": {"agree": 4, "disagree": 0}, "on_each_pair's_order": {"agree": 6, "disagree": 0}, "mean_difference": 0.0175, "mean_absolute_difference_as_percent_of_the_mean_size": 3.7, "mean_absolute_difference_in_changes_between_members_as_percent_of_their_mean_size": 3.7}, "B2GP-PLYP-D3(BJ) against ωB97M-V": {"on_each_member's_sign": {"agree": 4, "disagree": 0}, "on_each_pair's_order": {"agree": 6, "disagree": 0}, "mean_difference": 0.045, "mean_absolute_difference_as_percent_of_the_mean_size": 6.0, "mean_absolute_difference_in_changes_between_members_as_percent_of_their_mean_size": 8.4}, "CCSD(T) against ωB97M-V": {"on_each_member's_sign": {"agree": 4, "disagree": 0}, "on_each_pair's_order": {"agree": 6, "disagree": 0}, "mean_difference": 0.055, "mean_absolute_difference_as_percent_of_the_mean_size": 4.7, "mean_absolute_difference_in_changes_between_members_as_percent_of_their_mean_size": 2.6}}}, {"quantity": "the threshold at 0 K of dissociative ionisation, in eV", "methods_and_checks": ["A threshold is the least energy that an electron has to bring for the parts at rest, with no barrier or resonance calculated, and a negative one means that the step gives out energy. Single points in PySCF, in a triple-zeta basis with diffuse functions (quadruple zeta for CCSD(T)), on ωB97X-D3(BJ) structures, with a shared spin–orbit shift and, unless the value is vertical, zero-point energy. A member may never have been made. Each ion has the lowest form that any start reached. Other isomers weren't searched for, and may lie lower. The check that follows covers only the members that are marked as within it. On 16 measured thresholds of dissociative ionisation (of halomethanes, three hydrides and three carbonyls), ωB97M-V is off by a mean of 0.25 eV (2.1%), which passes the limit of 3% that was set beforehand, as do its trends."], "members": [{"member": "e⁻ + TeH(OMe) → Te(OMe)⁺ + H + 2 e⁻ (X = H)", "ωB97M-V": 10.94, "PBE0-D3(BJ)": 10.84, "r²SCAN-D4": 10.79, "B2GP-PLYP-D3(BJ)": 10.75, "CCSD(T)": 10.93}, {"member": "e⁻ + TeCl(OMe) → Te(OMe)⁺ + Cl + 2 e⁻ (X = Cl)", "ωB97M-V": 11.07, "PBE0-D3(BJ)": 11.06, "r²SCAN-D4": 11.0, "B2GP-PLYP-D3(BJ)": 10.91, "CCSD(T)": 11.03}, {"member": "e⁻ + Te(OH)(OMe) → Te(OMe)⁺ + OH + 2 e⁻ (X = OH, hydroxo)", "ωB97M-V": 11.17, "PBE0-D3(BJ)": 11.06, "r²SCAN-D4": 11.01, "B2GP-PLYP-D3(BJ)": 11.05, "CCSD(T)": 11.21}, {"member": "e⁻ + Te(OMe)2 → Te(OMe)⁺ + OCH3 + 2 e⁻ (X = OMe, methoxo)", "ωB97M-V": 10.64, "PBE0-D3(BJ)": 10.49, "r²SCAN-D4": 10.41, "B2GP-PLYP-D3(BJ)": 10.6, "CCSD(T)": 10.76}], "agreement": {"margin": 0.05, "all methods": {"on_each_member's_sign": {"agree": 4, "disagree": 0}, "on_each_pair's_order": {"agree": 5, "disagree": 0, "too_close_to_tell": 1}}, "PBE0-D3(BJ) against ωB97M-V": {"on_each_member's_sign": {"agree": 4, "disagree": 0}, "on_each_pair's_order": {"agree": 5, "disagree": 0, "too_close_to_tell": 1}, "mean_difference": -0.0925, "mean_absolute_difference_as_percent_of_the_mean_size": 0.8, "mean_absolute_difference_in_changes_between_members_as_percent_of_their_mean_size": 25.0}, "r²SCAN-D4 against ωB97M-V": {"on_each_member's_sign": {"agree": 4, "disagree": 0}, "on_each_pair's_order": {"agree": 5, "disagree": 0, "too_close_to_tell": 1}, "mean_difference": -0.153, "mean_absolute_difference_as_percent_of_the_mean_size": 1.4, "mean_absolute_difference_in_changes_between_members_as_percent_of_their_mean_size": 28.5}, "B2GP-PLYP-D3(BJ) against ωB97M-V": {"on_each_member's_sign": {"agree": 4, "disagree": 0}, "on_each_pair's_order": {"agree": 6, "disagree": 0}, "mean_difference": -0.127, "mean_absolute_difference_as_percent_of_the_mean_size": 1.2, "mean_absolute_difference_in_changes_between_members_as_percent_of_their_mean_size": 28.5}, "CCSD(T) against ωB97M-V": {"on_each_member's_sign": {"agree": 4, "disagree": 0}, "on_each_pair's_order": {"agree": 6, "disagree": 0}, "mean_difference": 0.0275, "mean_absolute_difference_as_percent_of_the_mean_size": 0.5, "mean_absolute_difference_in_changes_between_members_as_percent_of_their_mean_size": 30.8}}}, {"quantity": "the threshold at 0 K of dissociative attachment, with the electron on what remains, in eV", "methods_and_checks": ["A threshold is the least energy that an electron has to bring for the parts at rest, with no barrier or resonance calculated, and a negative one means that the step gives out energy. Single points in PySCF, in a triple-zeta basis with diffuse functions (quadruple zeta for CCSD(T)), on ωB97X-D3(BJ) structures, with a shared spin–orbit shift and, unless the value is vertical, zero-point energy. A member may never have been made. Each ion has the lowest form that any start reached. Other isomers weren't searched for, and may lie lower. Thresholds of attachment aren't checked against measurements."], "members": [{"member": "e⁻ + TeH(OMe) → Te(OMe)⁻ + H (X = H)", "ωB97M-V": 0.72, "PBE0-D3(BJ)": 0.71, "r²SCAN-D4": 0.74, "B2GP-PLYP-D3(BJ)": 0.7, "CCSD(T)": 0.74}, {"member": "e⁻ + TeCl(OMe) → Te(OMe)⁻ + Cl (X = Cl)", "ωB97M-V": 0.86, "PBE0-D3(BJ)": 0.93, "r²SCAN-D4": 0.95, "B2GP-PLYP-D3(BJ)": 0.86, "CCSD(T)": 0.83}, {"member": "e⁻ + Te(OH)(OMe) → Te(OMe)⁻ + OH (X = OH, hydroxo)", "ωB97M-V": 0.96, "PBE0-D3(BJ)": 0.93, "r²SCAN-D4": 0.96, "B2GP-PLYP-D3(BJ)": 1.0, "CCSD(T)": 1.02}, {"member": "e⁻ + Te(OMe)2 → Te(OMe)⁻ + OCH3 (X = OMe, methoxo)", "ωB97M-V": 0.42, "PBE0-D3(BJ)": 0.36, "r²SCAN-D4": 0.36, "B2GP-PLYP-D3(BJ)": 0.55, "CCSD(T)": 0.57}], "agreement": {"margin": 0.05, "all methods": {"on_each_member's_sign": {"agree": 4, "disagree": 0}, "on_each_pair's_order": {"agree": 5, "disagree": 0, "too_close_to_tell": 1}}, "PBE0-D3(BJ) against ωB97M-V": {"on_each_member's_sign": {"agree": 4, "disagree": 0}, "on_each_pair's_order": {"agree": 5, "disagree": 0, "too_close_to_tell": 1}, "mean_difference": -0.0075, "mean_absolute_difference_as_percent_of_the_mean_size": 5.7, "mean_absolute_difference_in_changes_between_members_as_percent_of_their_mean_size": 23.3}, "r²SCAN-D4 against ωB97M-V": {"on_each_member's_sign": {"agree": 4, "disagree": 0}, "on_each_pair's_order": {"agree": 5, "disagree": 0, "too_close_to_tell": 1}, "mean_difference": 0.0125, "mean_absolute_difference_as_percent_of_the_mean_size": 5.7, "mean_absolute_difference_in_changes_between_members_as_percent_of_their_mean_size": 26.7}, "B2GP-PLYP-D3(BJ) against ωB97M-V": {"on_each_member's_sign": {"agree": 4, "disagree": 0}, "on_each_pair's_order": {"agree": 6, "disagree": 0}, "mean_difference": 0.0375, "mean_absolute_difference_as_percent_of_the_mean_size": 6.4, "mean_absolute_difference_in_changes_between_members_as_percent_of_their_mean_size": 27.8}, "CCSD(T) against ωB97M-V": {"on_each_member's_sign": {"agree": 4, "disagree": 0}, "on_each_pair's_order": {"agree": 6, "disagree": 0}, "mean_difference": 0.05, "mean_absolute_difference_as_percent_of_the_mean_size": 8.8, "mean_absolute_difference_in_changes_between_members_as_percent_of_their_mean_size": 33.0}}}]}